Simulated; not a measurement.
{"formula": "Co2FeGeO6", "space_group": "R3", "property": "band gap and magnetic moments under pressure", "method": {"name": "r²SCAN+U (U = 2.3 eV on Co and 2.5 eV on Fe), from cells of slightly less and more volume with the shape and atoms relaxed, at 0 K", "program": "dft", "known_error": "In our tests of r²SCAN on nine mostly stiff crystals without moments, the gap's dE/d ln V was on average 1.0 eV from the measured one and its dE/dP 7 meV per GPa, though a soft crystal's error per GPa can be many times that, and those tests say nothing of a magnet's slopes."}, "notes": ["The remaining notes are on the crystal's structure and ground state.", "In our tests on oxides, the gap in r²SCAN with a U missed measured ones by 0.5 eV on average, and was about as often too wide as too narrow.", "r²SCAN+U can choose the wrong magnetic order, or give one to a crystal that really has none."], "values": {"gap_slope_with_pressure_meV_per_GPa": -6.6, "gap_slope_with_log_volume_eV": 1.43, "least_direct_gap_slope_with_log_volume_eV": 1.48, "log_moment_slope_with_log_volume": 0.39, "hydrostatic_bulk_modulus_GPa": 216}, "structure": {"cell": {"a": 4.945, "c": 13.596}, "sites": [["Co", "3a", 0, 0, 0], ["Co", "3a", 0, 0, 0.4787], ["Fe", "3a", 0, 0, 0.2016], ["Ge", "3a", 0, 0, 0.6863], ["O", "9b", 0.0085, 0.6972, 0.5975], ["O", "9b", 0.0465, 0.3499, 0.7534]], "relaxed_in": "r²SCAN+U (U = 2.3 eV on Co and 2.5 eV on Fe)", "starting_structure": "a calculated one from the Alexandria database"}, "ground_state": {"method": "r²SCAN+U", "program": "dft", "energy_above_hull_meV_per_atom": 41, "band_gap_eV": 2.17, "magnetic_order": "antiferromagnetic"}, "notes_on_the_results": {"notes": ["With 2% less and more volume (steps of 0.02 in ln V), and the shape and atoms relaxed, in the same magnetic order, the pressure changes by +4.54 and −4.12 GPa, which is a bulk modulus of 216 GPa. Each 1% of volume changes a by 0.29% and c by 0.41%.", "The r²SCAN+U gap changes by −29 meV when squeezed and by +28 meV when stretched, so dE/d ln V is 1.43 eV and dE/dP is −6.6 meV per GPa.", "The least direct gap changes by −30 meV when squeezed and by +29 meV when stretched, so its dE/d ln V is 1.48 eV and its dE/dP is −6.8 meV per GPa.", "The integral of the spin density's size, which is 0.83 μB per atom, changes by −0.77% when squeezed and by +0.78% when stretched, so d ln m/d ln V is 0.39."]}, "run_times": {"this_property": ["r²SCAN+U relaxation in a fixed cell, 5 runs (20 atoms, 242 k-points, spin-polarised): from 25 s (3 steps) to 68 s (6 steps) on 16 vCPUs, summing to 3.7 min.", "r²SCAN+U single point with band energies, 3 runs (20 atoms, 242 k-points, bands at 35 k-points, spin-polarised): 15 to 33 s each on 16 vCPUs, summing to 81 s.", "Together these used 81 vCPU-minutes."]}}